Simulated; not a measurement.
{"fragment": "CH", "formula": "CH", "covered_by": "O*, 7 in the cell, or 6.2 a nm²", "face": "Mo(110)", "about": "Part of a network of reactions for the thermal atomic layer deposition of Mo on itself. The slab was cut from the crystal at rev-vdW-DF2's lattice (a = 3.149 Å), and is 6.7 Å thick, with its lowest 50% of atoms held. In rev-vdW-DF2's tests of this slab with Cl, CO and an adatom, a finer k-mesh than the energies' moved an energy of adsorption by up to 0.03 eV (1.5%), a wider cell (where the site was the same) by 0.02 eV (0.8%), and more held layers by 0.02 eV (0.9%), where the percentages are of those energies' mean size. ", "method": "Plane-wave PAW DFT in our DFT code. rev-vdW-DF2 made the structures and vibrations, from starts that learned potentials proposed, and r²SCAN+rVV10, optB88-vdW and RPBE are single points on those structures. optB88-vdW is close kin to rev-vdW-DF2, so their agreement shows little. RPBE has no dispersion, so it binds large fragments too weakly, to the slab and to each other. A star marks what is adsorbed. Energies are electronic, with no zero-point energy unless they say so. PET-MAD ran with D3 dispersion. The slab is Mo64, with its lowest 32 atoms held, in a cell of 1.12 nm² by 22.5 Å, with a dipole correction. Its k-mesh is 2×2 shifted for structures and 3×3 for energies, which are extrapolated from a Gaussian smearing of 0.2 eV. Each energy had a search for lower electronic states. rev-vdW-DF2's also tested for a magnet, and the other methods have spin only where it found one. In a bond or a structure the slab's atoms are marked (s) and the layer's (l), and z is from the slab's highest atom under the layer alone. Atoms count as bonded within 1.22 times the sum of their covalent radii plus 0.1 Å, and hollows of different stacking aren't told apart. Wavenumbers are with the slab held still, so by the reduced mass the stretch of a bond to one of its atoms is too low, by up to about half where that atom is much the lighter. The layer is held still too, so the stretch of a heavy atom's bond to one of its light atoms can be several times too low. The layer's copies are spectators, and whatever the equation names is added to them. Every structure has that same count, which stay whole on the slab but are arranged anew, and its energy is taken against the layer alone, as its own search arranged it, which needn't be the lowest way. What is added can squeeze the spectators into the rest of a small cell, which can cost more than on a wide face at this coverage. Only a metal atom that is added, bare or in a complex, may bond to spectators, and not if one of its ligands is their like. Any other bond to one counts as another species, and so as another step. Whether such a layer would form, or last at a process's temperature, isn't tested here.", "the_layer_alone_in_rev-vdW-DF2": {"copies_by_their_bonds": {"O to 3 Mo": 7}}, "known_errors": ["Against 9 binding energies of H, O and small molecules on Ru, Rh and Ir, derived from measurements, the mean absolute error was 0.33 eV (29% of the mean size) in rev-vdW-DF2, 0.49 (43%) in r²SCAN+rVV10, 0.33 (29%) in optB88-vdW and 0.29 (25%) in RPBE. In rev-vdW-DF2, all of them were too strong. RPBE's error is mostly that of NH₃ and two alkanes, which it binds too weakly or not at all. In rev-vdW-DF2, 7 differences between them of over 0.2 eV (0.61 on average) were 25% off, and 100% had the right sign. So rev-vdW-DF2 missed our pass mark (0.2 eV and 25%, with differences under 50% off and 85% right in sign). Trends between faces are barely tested. No measured case had a halogen, a precursor or a large ligand, or was on Mo or a compound.", "That check is of clean faces. Among spectators only two values were checked, water's binding among O on Ru and CO's barrier to burning among O on Rh (with 0.44 of a layer, against the measured 0.5), and the mean absolute error was 0.18 eV (20% of the mean size) in rev-vdW-DF2, 0.33 (37%) in r²SCAN+rVV10, 0.18 (21%) in optB88-vdW and 0.27 (30%) in RPBE. These are too few for a pass.", "A lower arrangement may exist. A fragment that is no step's reactant has seldom had such a start.", "Of 161 random states and tops on covered faces, a search twice as long from another seed found one lower by over 0.1 eV for 29 (18%), by 1.12 eV at most, and only a higher one for 25. It found one for 1 of the 2 that had none.", "In 14 random cases with no spin in the narrower cells, VASP's r²SCAN+rVV10 gave the saddles' heights over their two ends within 0.008 eV of this program's on average (1.0% of their mean size), and 0.04 eV at worst."], "search": "The learned potential PET-MAD relaxed 72 starts, and then 32 changes to the lowest. Some were set aside, as it bonded to a spectator (2 starts). Another learned potential relaxed the lowest again. DFT relaxed 3 of the proposed structures.", "reaction": "CH4(g) → CH* + 1.5 H2(g)", "its_energy_eV": {"covered": {"rev-vdW-DF2": 0.52, "r²SCAN+rVV10": 0.56, "optB88-vdW": 0.6, "RPBE": 0.96, "range": "0.44 eV, 67% of their mean size (0.08 eV without RPBE)", "signs": "agree"}, "clean": {"rev-vdW-DF2": 0.17, "r²SCAN+rVV10": 0.16, "optB88-vdW": 0.21, "RPBE": 0.54}}, "rise_from_the_clean_face_eV": {"rev-vdW-DF2": 0.34, "r²SCAN+rVV10": 0.4, "optB88-vdW": 0.4, "RPBE": 0.43, "range": "0.09 eV, 23% of their mean size (0.06 eV without RPBE)", "signs": "agree"}, "in_rev-vdW-DF2": {"bonded": "C to 4 Mo", "bonded_on_the_clean_face": "C to 4 Mo", "bonds_to_the_slab_Å": {"C1–Mo(s)": [2.07, 2.09, 2.36, 2.37]}, "own_bonds_Å": {"C1–H2": 1.1}, "bader_charge_e": -0.92, "bader_charges_e": {"C1": -0.99, "H2": 0.08}, "work_function_eV": {"the_layer_alone": 5.21, "with_it": 5.23}, "wavenumbers_cm-1": "286 483 539 650 692 2957", "to_the_nearest_spectators_Å": ["C1–O(l) 3.20", "C1–O(l) 3.22", "C1–O(l) 3.25"], "structure_Å": "C1 0.00 0.00 1.15; H2 0.02 -0.02 2.26; Mo(s) 1.69 -1.21 0.02; Mo(s) 1.00 1.29 -0.12; Mo(s) -1.07 -1.34 -0.05; Mo(s) -1.71 1.18 0.04; O(l) -1.38 2.88 1.14; O(l) -1.27 -2.96 1.17; O(l) 1.48 -2.89 1.14"}, "run_times": ["a search for a fragment's layers with the learned potential PET-MAD (89 atoms): 1,288 s on 16 vCPUs (AMD EPYC).", "anneals by molecular dynamics, and relaxations with a learned potential, and not DFT (71 atoms): 128 s on one shared H100.", "relaxations with a learned potential, and not DFT, 2 runs (71 to 73 atoms): 1 s each on one shared H100.", "rev-vdW-DF2 relaxation of a slab in our DFT code, 7 runs (71 to 73 atoms): 40 to 202 s each on 16 vCPUs (AMD EPYC, Intel Xeon).", "rev-vdW-DF2 single point on a slab in our DFT code, with a search for lower electronic states, 3 runs (71 to 73 atoms): 17 to 754 s each on 16 vCPUs (AMD EPYC, Intel Xeon).", "a search for a fragment's poses with the learned potential PET-MAD (66 atoms): 46 s on 16 vCPUs (AMD EPYC).", "a search for a fragment's poses among spectators with the learned potential PET-MAD (73 atoms): 155 s on 16 vCPUs (AMD EPYC).", "r²SCAN+rVV10 single point on a slab in our DFT code, with a search for lower electronic states, 2 runs (71 to 73 atoms): 104 to 352 s each on 16 vCPUs (AMD EPYC, Intel Xeon).", "optB88-vdW single point on a slab in our DFT code, with a search for lower electronic states, 2 runs (71 to 73 atoms): 49 to 142 s each on 16 vCPUs (AMD EPYC).", "RPBE single point on a slab in our DFT code, with a search for lower electronic states, 2 runs (71 to 73 atoms): 34 to 52 s each on 16 vCPUs (AMD EPYC).", "rev-vdW-DF2 force constants of an adsorbate by finite differences in our DFT code (73 atoms): 605 s on 16 vCPUs (Intel Xeon)."]}